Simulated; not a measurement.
{"formula": "Fe2P2O7", "space_group": "P2_1/c", "property": "refractive index and optical absorption", "method": {"name": "r²SCAN+U by independent particles, moved to HSE06's gap, without excitons, local fields, phonons or spin–orbit coupling", "program": "dft", "known_error": "We have no test on magnets, and in our tests on 54 other crystals with direct gaps over 1.2 eV, it missed the refractive index measured below the gap by 3% on average."}, "notes": ["In a magnet one shift for all transitions is crude, and those within an ion's own shell, which colour many such crystals, are missing.", "The onsets share the error of HSE06's gap. In our tests on 44 magnetic insulators of 3d metals, HSE06 missed the measured gap, mostly an edge of absorption, by 0.7 eV on average, and was usually too wide.", "The remaining notes are on the crystal's structure and ground state.", "In our tests on oxides, the gap in r²SCAN with a U missed measured ones by 0.5 eV on average, and was about as often too wide as too narrow.", "r²SCAN+U can choose the wrong magnetic order, or give one to a crystal that really has none."], "caution": "Some of these results are doubtful; see the notes after them.", "structure": {"cell": {"a": 7.116, "b": 8.516, "c": 9.009, "beta": 114.23}, "sites": [["Fe", "4e", 0.2052, 0.0578, 0.3257], ["Fe", "4e", 0.2653, 0.0696, 0.8898], ["P", "4e", 0.029, 0.7246, 0.9683], ["P", "4e", 0.4402, 0.7339, 0.2599], ["O", "4e", 0.0196, 0.0927, 0.6568], ["O", "4e", 0.0506, 0.6164, 0.3994], ["O", "4e", 0.1241, 0.2303, 0.4525], ["O", "4e", 0.2446, 0.6714, 0.1045], ["O", "4e", 0.3884, 0.2427, 0.2989], ["O", "4e", 0.3887, 0.6106, 0.8133], ["O", "4e", 0.4795, 0.6033, 0.3853]], "relaxed_in": "r²SCAN+U (U = 2.5 eV on Fe)", "starting_structure": "a measured one from the Crystallography Open Database"}, "values": {"refractive_index_at_long_wavelengths": 1.72, "electronic_permittivity": 2.96, "refractive_index_at_589_nm": 1.74, "refractive_index_at_589_nm_by_polarisation": {"at 36° from c": 1.72, "at 11° from a": 1.75, "along b": 1.76}, "birefringence_at_long_wavelengths": 0.036, "birefringence_at_589_nm": 0.039, "abbe_number": 54, "onset_of_direct_absorption_at_1_per_μm_eV": 4.2, "onset_above_band_gap_eV": 0.19, "onset_of_direct_absorption_at_10_per_μm_eV": 6.65, "direct_absorption_at_589_nm_per_μm": 0, "efficiency_of_an_ideal_solar_cell_0.5_μm_thick_by_direct_absorption_percent": 0.0}, "ground_state": {"method": "r²SCAN+U", "program": "dft", "energy_above_hull_meV_per_atom": 0, "magnetic_order": "antiferromagnetic"}, "notes_on_the_results": {"notes": ["Every transition is moved up by 0.69 eV, which makes the least direct gap 4.04 eV, as in HSE06. The band gap in HSE06 is 4.01 eV, and without phonons nothing is absorbed between the two.", "The transition across r²SCAN+U's least direct gap is forbidden or nearly so: its Kane energy 2|p|²/m is under 0.01 eV. The first transition at that point whose mean Kane energy is 1 eV or more lies 2.96 eV higher.", "Some polarisation reaches 1 per μm at 4.17 eV, but from 5.06 to 5.33 eV none does, and only at 5.46 eV do they all. The first polarisation lies at 45° from c and the last at 54° from a, 15° apart. In between, the strongest absorption falls back to 0.04 per μm, at 5.18 eV.", "Up to 11 eV, the mean ε₂, smoothed by 0.1 eV, has a peak of 0.22 at 4.4 eV.", "A weaker band lies below the main absorption, and the onset at 1 per μm may be either's.", "The remaining notes are on the crystal's structure and ground state.", "The crystal's relaxation moved far from the starting structure."]}, "run_times": {"this_property": ["HSE06 single point with band energies (88 atoms, 6 k-points, bands at 2 k-points, spin-polarised): 1.9 min on 32 vCPUs (AMD EPYC).", "r²SCAN+U single point with independent-particle optics (88 atoms, 48 k-points, 645 bands, k·p interpolation between the k-points, spin-polarised): 7.1 min on 16 vCPUs (AMD EPYC).", "r²SCAN+U single point with independent-particle optics (88 atoms, 48 k-points, 1 k-point for the optics, 207 empty bands, spin-polarised): 9.4 min on 16 vCPUs (AMD EPYC).", "Together these used 5.4 vCPU-hours."]}}